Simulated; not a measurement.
{"formula": "Ti5CuZn4", "space_group": "Pmma", "property": "Bader charges", "method": {"name": "r²SCAN, with Bader's analysis of the density", "program": "our DFT code", "known_error": "In our tests on over 100 crystals, our DFT code's and VASP's mean charges of an element differed by 0.01 e in the median, and by about 0.3 e at most, in perchlorates, where our DFT code's match a calculation with all the electrons."}, "notes": ["Sites are numbered by element in the order of the structure's list, and are given only where an element's atoms differ by 0.05 e or more.", "A Bader charge is not an oxidation state: in a salt it's usually smaller, and in an alloy it also counts how the atoms share the space.", "Our own script averages the atoms' charges, and gives any maximum of the density on a bond between two like atoms of a non-metal or metalloid to those atoms.", "Electrons between the atoms, as in an electride, count as an atom's unless the density has a maximum there.", "The remaining notes are on the crystal's structure and ground state.", "r²SCAN can give a metal moments that are too large, or that the real one lacks, and can choose the wrong order."], "caution": "The crystal's structure or ground state is in some doubt; see the notes after the results.", "values": {"mean_charges_e": {"Ti": 1.02, "Cu": -1.16, "Zn": -0.98}, "charges_of_unlike_sites_e": {"Ti1": 0.99, "Ti2": 0.99, "Ti3": 1.06}, "mean_basin_volumes_Å3": {"Ti": 12.3, "Cu": 17.5, "Zn": 18.4}}, "structure": {"cell": {"a": 4.436, "b": 14.586, "c": 4.706}, "sites": [["Ti", "2e", 0.25, 0, 0.1809], ["Ti", "4k", 0.25, 0.2023, 0.1828], ["Ti", "4k", 0.25, 0.4055, 0.1881], ["Cu", "2f", 0.25, 0.5, 0.6686], ["Zn", "4k", 0.25, 0.1009, 0.6743], ["Zn", "4k", 0.25, 0.3042, 0.677]], "relaxed_in": "r²SCAN", "starting_structure": "a calculated one from the Alexandria database"}, "ground_state": {"method": "r²SCAN", "program": "our DFT code", "energy_above_hull_meV_per_atom": 31, "magnetic_order": "antiferromagnetic", "kind_of_order_is_decided_in_this_method": false}, "notes_on_the_results": {"notes": ["The remaining notes are on the crystal's structure and ground state.", "The crystal's relaxation began in space group P4/mmm with 10 atoms in the primitive cell, and didn't keep that symmetry.", "The magnetic order is undecided, since the lowest states are too close to rank with confidence.", "Against the structure on which the magnetic orders were first compared, the lowest one's relaxation strains the crystal by up to 3.0% and shifts atoms by up to 0.37 Å."]}, "run_times": {"this_property": ["Our DFT code, r²SCAN single point with Bader charges (40 atoms, 144 k-points, spin-polarised): 2.8 min on 16 vCPUs (AMD EPYC)."]}}